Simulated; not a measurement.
{"formula": "Zr4FeIr", "space_group": "I422", "property": "Mössbauer parameters", "of": {"nucleus": "193Ir"}, "method": {"name": "r²SCAN", "program": "dft", "known_error": "These runs use the DFT code's usual PAW data, as the ground state did."}, "notes": ["The hyperfine field rests on the calculated magnetic order, leaves out its orbital and dipolar parts, which can be as large, and isn't given as a value. It has hardly been tested at this nucleus, and may be several times off.", "Spin–orbit coupling is left out, which can move the gradients at and beside Ir. In our tests it moved some heavy elements' by next to nothing, and Bi's in Bi₂Se₃ by over half.", "The gradients are those of the magnetic state, whose order, uneven filling of the orbitals or slight distortion can give a site a gradient or an asymmetry that the structure's symmetry forbids.", "The remaining notes are on the crystal's structure and ground state.", "r²SCAN puts the magnetic metals Cr, Fe and Co too low in energy beside many of their compounds, so one that has been made can seem unstable, most of all where that element is among its competing phases.", "r²SCAN can give a metal moments that are too large, or that the real one lacks, and can choose the wrong order."], "values": {"sites": {"Ir": {"isomer_shift_mm_per_s": 2.83, "quadrupole_splitting_mm_per_s": -2.76, "Vzz_1e21_V_per_m2": -17.9, "asymmetry": 0, "Vzz_axis": "along c (towards a neighbouring Fe)", "contact_hyperfine_field_T": null}}}, "structure": {"cell": {"a": 6.419, "c": 5.771}, "sites": [["Zr", "8j", 0.1772, 0.6772, 0.25], ["Fe", "2a", 0, 0, 0], ["Ir", "2b", 0, 0, 0.5]], "relaxed_in": "r²SCAN", "starting_structure": "a calculated one, made by putting other elements into a structure from the Materials Project or the Crystallography Open Database and relaxing it with the learned potential PET-OMat"}, "ground_state": {"method": "r²SCAN", "program": "dft", "energy_above_hull_meV_per_atom": 75, "magnetic_order": "antiferromagnetic"}, "notes_on_the_results": {"notes": ["The parameters are for atoms at rest. Velocities are for the γ ray of 73 keV. The splitting has the sign of eQVzz, for the ground level's tabulated quadrupole moment Q of +751 mb (Stone, IAEA, INDC(NDS)-0833, 2021).", "At Ir the calculation gives a contact hyperfine field of size 4.8 T.", "By Löwdin's projections in the DFT code, Ir's d orbitals hold 7.97 electrons, and dxy + dx²−y² − (dxz + dyz)/2 − dz² is +0.01, with z along the axis of Vzz. These counts move charge from anions to cations, so they compare only between sites with like neighbours, and to about 0.03 electron. A positive imbalance makes Vzz more positive, but uneven p orbitals, which aren't counted, often outweigh it.", "The isomer shift is against Ir metal, from the density at the nucleus by a straight line that is fitted to the measured shifts of 7 sites. So few sites make the known error itself unsure, and five of them are complex ions, which we calculated in salts of our own choice."]}, "run_times": {"this_property": ["r²SCAN single point with electric field gradients (12 atoms, 784 k-points, spin-polarised): 5.5 min on 4 vCPUs (Intel Xeon).", "r²SCAN single point with electric field gradients on a coarser k-mesh as a check (12 atoms, 360 k-points, spin-polarised): 5.7 min on 4 vCPUs (Intel Xeon).", "r²SCAN single point (12 atoms, 360 k-points, spin-polarised): 68 s on 16 vCPUs (AMD EPYC).", "Together these used 63 vCPU-minutes."]}}